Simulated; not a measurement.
{"formula": "CsSrHoCl6", "space_group": "P312", "property": "refractive index and optical absorption", "method": {"name": "r²SCAN+rVV10 by independent particles, moved to HSE06's gap, without excitons, local fields, phonons or spin–orbit coupling", "program": "our DFT code", "known_error": "We have no test with 4f electrons held in the core, and in our tests on 54 other crystals with direct gaps over 1.2 eV, it missed the refractive index measured below the gap by 3% on average."}, "notes": ["The 4f electrons of Ho are held in the core, so every transition from or to them is missing, and the real crystal can absorb light below these onsets.", "The onsets rest on HSE06's gap, which is too narrow in such halides, and leave out excitons, which lower a real edge and so take back part of that error. In our tests on five, that gap lay from 1.5 eV under the measured edge of absorption to 0.3 above it.", "The remaining notes are on the crystal's structure and ground state.", "Ho is calculated as trivalent, with its 4f electrons held in the core, so their moment and levels are left out. Its PAW file is pslibrary's, regenerated with an added f projector that was set by agreement with VASP.", "The gap in r²SCAN+rVV10 is usually too narrow, but the 4f levels that are left out, above all Pr's and Tb's, can really lie inside a wide gap, and make the real one narrower still."], "values": {"refractive_index_at_long_wavelengths": 1.6, "electronic_permittivity": 2.55, "refractive_index_at_589_nm": 1.62, "refractive_index_at_589_nm_by_polarisation": {"across c": 1.62, "along c": 1.61}, "birefringence_at_long_wavelengths": 0.009, "birefringence_at_589_nm": 0.009, "abbe_number": 45, "onset_of_direct_absorption_at_1_per_μm_eV": 7.06, "onset_above_band_gap_eV": 0.05, "onset_of_direct_absorption_at_10_per_μm_eV": 7.17, "direct_absorption_at_589_nm_per_μm": 0, "efficiency_of_an_ideal_solar_cell_0.5_μm_thick_by_direct_absorption_percent": 0.0}, "structure": {"cell": {"a": 7.308, "c": 7.082}, "sites": [["Cs", "1a", 0, 0, 0], ["Sr", "1d", "1/3", "2/3", 0.5], ["Ho", "1f", "2/3", "1/3", 0.5], ["Cl", "6l", 0.3931, 0.0258, 0.7163]], "relaxed_in": "r²SCAN+rVV10", "starting_structure": "a calculated one from the Alexandria database"}, "ground_state": {"method": "r²SCAN+rVV10", "program": "our DFT code", "energy_above_hull_meV_per_atom": 63, "magnetic_order_without_4f_moments": "none"}, "notes_on_the_results": {"notes": ["Every transition is moved up by 0.84 eV, which makes the least direct gap 7.02 eV, as in HSE06. That is also its band gap, to within 0.02 eV.", "The transition across r²SCAN+rVV10's least direct gap, at M, is weak: its Kane energy 2|p|²/m is 0.02 eV, as a mean over polarisations (0.01 across c and 0.04 along c). The first transition at that point whose mean Kane energy is 1 eV or more lies 0.24 eV higher.", "The polarisations' onsets lie close together: their spread, from where one reaches 1 per μm to where all do, is 0.04 eV.", "Up to 14 eV, the mean ε₂, smoothed by 0.1 eV, has peaks of 5.1 at 7.5 eV, 3.4 at 10.6 eV and 2.2 at 12.7 eV."]}, "run_times": {"this_property": ["Our DFT code, HSE06 single point with band energies (9 atoms, 3×3×3 k-mesh, bands at 5 k-points): 74 s on 16 vCPUs (Intel Xeon).", "Our DFT code, r²SCAN+rVV10 single point with independent-particle optics (9 atoms, 4×4×4 k-mesh, 107 bands, k·p interpolation between the k-points): 58 s on 4 vCPUs (Intel Xeon).", "Our DFT code, r²SCAN+rVV10 single point with independent-particle optics (9 atoms, 4×4×4 k-mesh, 1 k-point for the optics, 44 empty bands): 26 s on 4 vCPUs (Intel Xeon).", "Together these used 25 vCPU-minutes."]}}